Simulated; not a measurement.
{"formula": "Ba2RhBiN", "space_group": "P4/mmm", "property": "electric field gradients and quadrupole couplings", "method": {"name": "r²SCAN+rVV10", "program": "dft", "known_error": "In our tests on 74 crystals, 83 quadrupole couplings of various elements lay typically 10% from the measured ones, and within 25% four times in five, though small ones can be far off."}, "notes": ["The gradients are for atoms at rest. Vzz is the tensor's principal value of largest size. A coupling is the size of eQVzz/h, for the isotope's tabulated quadrupole moment Q (Stone, IAEA, INDC(NDS)-0833, 2021, and for Bi arXiv:2503.19488). The gradients are calculated with harder PAW data than usual, which can change the gradients at elements other than Bi by about a tenth.", "Spin–orbit coupling is left out, which can move the gradients at and beside Bi. In our tests it moved some heavy elements' by next to nothing, and Bi's in Bi₂Se₃ by over half."], "caution": "Some of these results are doubtful; see the notes after them.", "structure": {"cell": {"a": 6.082, "c": 3.732}, "sites": [["Ba", "2e", 0, 0.5, 0.5], ["Rh", "1a", 0, 0, 0], ["Bi", "1c", 0.5, 0.5, 0], ["N", "1b", 0, 0, 0.5]], "relaxed_in": "r²SCAN+rVV10", "starting_structure": "a calculated one from the Alexandria database"}, "values": {"sites": {"Ba": {"Vzz_1e21_V_per_m2": 12.9, "asymmetry": 0.42, "isotope": "137Ba", "quadrupole_coupling_size_MHz": 73.3, "highest_NQR_line_MHz": 37.7}, "Rh": {"Vzz_1e21_V_per_m2": -18.5, "asymmetry": 0.0}, "Bi": {"Vzz_1e21_V_per_m2": 90.8, "asymmetry": 0.0, "Vzz_axis": "along c (towards a neighbouring Bi)", "isotope": "209Bi", "quadrupole_coupling_size_MHz": 926, "highest_NQR_line_MHz": 154}, "N": {"Vzz_1e21_V_per_m2": -6.48, "asymmetry": 0.0, "isotope": "14N", "quadrupole_coupling_size_MHz": 3.2, "highest_NQR_line_MHz": 2.4}}}, "ground_state": {"method": "r²SCAN+rVV10", "program": "dft", "energy_above_hull_meV_per_atom": 77, "magnetic_order": "none"}, "notes_on_the_results": {"notes": ["By Löwdin's projections, Bi's p orbital along the axis of Vzz holds 0.96 electrons, and the two across it 1.32 each on average. These counts move charge from anions to cations, so they compare only between sites with like neighbours, and to about 0.03 electron. In our tests such counts followed large changes of a gradient, but not always those of about 10%.", "At Ba, Rh and N, a coarser mesh of k-points may change the gradient by up to a quarter, or by 0.04 × 10²¹ V/m² where it is small."]}, "run_times": {"this_property": ["r²SCAN+rVV10 single point with electric field gradients (5 atoms, 2,816 k-points, 800 eV cutoff): 35 s on 16 vCPUs (AMD EPYC).", "r²SCAN+rVV10 single point with electric field gradients (5 atoms, 1,408 k-points, 800 eV cutoff): 46 s on 4 vCPUs (AMD EPYC).", "r²SCAN+rVV10 single point (5 atoms, 576 k-points): 17 s on 4 vCPUs (AMD EPYC).", "Together these used 14 vCPU-minutes."]}}